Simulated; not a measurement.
{"material": "amorphous Ta₇₅P₂₅", "nominal_atomic_percent": {"P": 25.0, "Ta": 75.0}, "how_its_cells_were_made": "The learned potential PET-MAD-S 1.6 cooled 6 melts of about 100 atoms (starting temperature 3100 to 3500 K) at 34 to 38 K/ps, with its pressure corrected to DFT's, to 45% of their starting temperature, and then to 300 K in a few ps. VASP, in r²SCAN at one k-point, without spin, then relaxed each glass's atoms and volume at 0 K. So fast a quench leaves more disorder than a real glass has, and the composition may really crystallise or unmix.", "cell": "Number 5 of 6. One cell's values scatter about the glass's.", "atoms_in_the_cell": {"P": 25, "Ta": 75}, "structure": {"method": "A learned potential's quench, relaxed in r²SCAN by VASP.", "cubic_cell_side_angstrom": 11.909, "positions_angstrom": {"P": [[6.52, 7.53, 0.65], [9.79, 5.41, 5.97], [11.7, 10.59, 3.8], [11.9, 5.45, 3.34], [6.53, 2.21, 5.85], [9.34, 8.64, 7.28], [2.57, 11.49, 1.58], [0.39, 5.6, 10.21], [5.34, 11.3, 11.69], [3.26, 3.33, 11.22], [6.63, 4.63, 8.66], [11.35, 8.39, 0.91], [11.26, 1.33, 0.9], [3.6, 2.85, 2.96], [7.65, 9.75, 4.27], [4.26, 7.99, 3.5], [8.15, 1.29, 2.67], [3.24, 1.86, 7.73], [8.52, 11.12, 10.08], [0.41, 10.84, 10.44], [9.74, 1.21, 5.85], [7.21, 5.73, 4.22], [3.55, 11.29, 8.48], [6.59, 2.8, 0.97], [3.06, 8.11, 9.49]], "Ta": [[10.16, 9.59, 11.11], [11.33, 3.35, 2.22], [4.08, 1.28, 10.01], [1.42, 3.3, 9.55], [2.77, 11.24, 6.03], [1.29, 0.57, 8.74], [9.78, 10.42, 5.47], [1.43, 3.37, 6.82], [0.4, 6.04, 5.78], [2.19, 8.31, 1.07], [2.96, 10.55, 10.92], [0.16, 0.13, 6.0], [9.46, 5.63, 3.06], [7.61, 0.22, 4.86], [5.67, 3.85, 10.91], [2.1, 6.71, 3.46], [4.6, 9.25, 7.75], [8.33, 0.57, 8.0], [6.61, 11.31, 2.27], [8.89, 4.17, 0.47], [0.74, 8.18, 10.61], [11.81, 5.94, 0.81], [9.03, 7.3, 0.83], [10.63, 10.6, 8.35], [9.47, 9.76, 2.47], [0.34, 8.96, 5.89], [5.03, 6.64, 8.37], [11.22, 3.45, 11.22], [10.9, 2.04, 7.96], [5.36, 0.13, 6.72], [3.34, 5.42, 6.05], [8.99, 7.63, 5.01], [5.91, 7.43, 5.7], [2.95, 5.94, 10.82], [6.06, 10.96, 9.35], [4.11, 0.29, 3.62], [6.15, 2.22, 8.4], [11.18, 7.61, 8.38], [7.36, 9.81, 0.09], [11.52, 8.04, 3.29], [2.23, 4.35, 1.38], [6.75, 5.16, 1.73], [2.2, 9.86, 3.58], [3.98, 2.64, 5.48], [6.06, 4.61, 6.22], [9.88, 6.2, 10.42], [7.11, 1.17, 11.01], [8.55, 3.4, 6.97], [4.66, 5.28, 3.67], [8.51, 3.26, 4.15], [8.03, 8.54, 9.52], [11.03, 3.33, 5.14], [7.04, 6.18, 10.63], [8.68, 3.44, 9.67], [4.37, 1.4, 0.95], [7.25, 9.8, 6.87], [1.38, 0.98, 3.54], [6.79, 7.94, 2.96], [11.03, 4.8, 8.13], [5.01, 8.46, 10.87], [1.82, 6.25, 8.18], [5.18, 9.96, 4.77], [10.44, 0.82, 3.38], [6.01, 2.48, 3.35], [1.6, 1.19, 11.64], [3.01, 8.11, 5.81], [0.12, 10.81, 1.2], [4.34, 6.55, 1.23], [1.57, 9.73, 8.21], [8.24, 6.3, 7.75], [4.48, 9.76, 1.63], [1.75, 3.91, 4.15], [3.99, 4.12, 8.56], [10.48, 0.83, 10.39], [9.11, 0.01, 0.76]]}}, "density": {"method": "The volume that VASP's r²SCAN gave after the learned potential's quench.", "known_error": "Against 31 measured amorphous metals it was 3% high on average, and its root-mean-square error in a change was 9%.", "g_per_cm3": 14.1}, "resistivity": {"method": "Calculated by the Kubo–Greenwood formula, in r²SCAN without spin, by our plane-wave PAW DFT code, at 500 eV on a shifted 3×3×3 mesh. The formula's delta function is broadened to a half-width of 0.1 eV at 1/e of its height. The conductivity is averaged over the axes. The structure is VASP's relaxed one, with no thermal motion, so the temperature enters only by the Fermi function. Spin–orbit coupling, localisation beyond the cell, and a real sample's impurities, voids and surfaces are left out.", "known_error": "It narrowly missed our bar on 93 measured amorphous metals with under 40% of Mn, Fe and Co. It was about 10% low on average, and the root-mean-square error of the logarithm was 26% (32% among films), against 53% for one constant. By a split made afterwards, the 71 that are based on transition metals give 21% against 28%, with 83% of clearly different pairs in the right order, where our bar is 85%. All ten that measure over 300 µΩ cm came out at 0.4 to 0.7 of that. Only one of the 93 held nitrogen, and none was a boride or phosphide of an early transition metal.", "at_300_k_microohm_cm": 193.0, "at_other_broadenings_microohm_cm": {"0.05 eV": 201.0, "0.2 eV": 187.0, "0.4 eV": 178.0}, "notes_on_the_results": {"cautions": ["Among the checked alloys that were calculated at 100 to 200 µΩ cm, one constant did as well as this method (22%), so a small difference from another such alloy may not be real."]}}, "density_of_states": {"method": "Our sums over the same levels, in r²SCAN without spin, by our plane-wave PAW DFT code, each broadened by exp(−x²/s²) with s = 0.15 eV, and counting both spins.", "known_error": "It wasn't checked against measurements. A measured Sommerfeld coefficient is larger than the bare one, by the electrons' coupling to vibrations and spins.", "at_the_fermi_level_per_ev_and_atom": 0.55}, "run_times": ["r²SCAN ground state and Kubo–Greenwood sums in our DFT code (100 atoms): 284 s on 16 vCPUs (AMD EPYC)."]}